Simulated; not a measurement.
{"material": "amorphous SiO₂/largely crystalline HfO₂ with an oxide layer of 50% Mg and 50% Zr", "family": "dipole layers between amorphous silica and largely crystalline hafnia", "design": {"dopant": "Zr", "codopant": "Mg", "share": 50}, "added_cations_1e14_per_cm2": {"Mg": 3.63, "Zr": 3.63}, "method": "Learned potentials made this structure. NEP89 quenched the two films, and PET-MAD relaxed them, and then, with every mass set to 25 u, melted the middle of the stack at 5000 K, held it at 3200 K for 4.5 ps, cooled it to 1400 K in 9 ps and then to 100 K, and relaxed it. r²SCAN at 500 eV (PAW, Γ point, dipole correction) then relaxed it for up to 12 steps, towards 0.12 eV/Å. Atoms tagged 0 stayed where the potentials put them, and those tagged 2 moved as one body. The undoped stacks' and crystalline oxides' values were calculated beforehand in the DFT code, with the same PAW files. A threshold shift is the vacuum step of a blank, which is the same stack with a layer of HfO₂, less this stack's.", "check_against_measurements": "This method missed its check: for six elements, differences between mean shifts were 0.32 V off, where 0.25 was allowed and predicting no change gives 0.44. That supports a large change's direction, and not its size. The other quantities are unchecked. No measured shift was compared for Zr.", "limits": "There is no silicon channel, gate metal or fixed charge, and the layer was put at the interface by hand. The potentials have no explicit long-range electrostatics. PET-MAD's energies favour large dipoles more than r²SCAN's do, so it probably exaggerates differences between layers. The slab's free faces can set its gap. The melt's height is fixed by an assumed volume for each oxide, which the added thickness mostly repeats.", "note": "This is one small glass. Its step scatters from glass to glass by 0.6 to 1.2 V, depending on the layer, so only the mean of many is a prediction. A state's shares are as the DFT code divides it among the atoms, and another division would give other shares.", "zero_of_the_shifts": "The blank only adds HfO₂ to HfO₂, which should shift nothing, yet its vacuum step lies 0.26 ± 0.05 V from that of the stack with no layer, for an unknown cause. So the zero of these shifts is unsure by about that much, and those from the blank were mostly more negative than the measured ones. This layer's mean shift is negative from the blank and positive from the stack with no layer, so the calculation doesn't show which way it moves a threshold.", "threshold_shift_of_all_cells_V": {"mean": -0.186, "standard_error": 0.068, "cells": 127, "mean_from_the_stack_with_no_layer": 0.075}, "r2SCAN": {"vacuum_step_hafnia_less_silica_eV": -1.368, "slab_gap_eV": 4.487, "highest_filled_state_shares": {"Si": 0.0, "O": 0.95, "Hf": 0.03, "Mg": 0.0, "Zr": 0.01}, "lowest_empty_state_shares": {"Si": 0.0, "O": 0.39, "Hf": 0.6, "Mg": 0.0, "Zr": 0.0}, "threshold_shift_V": -0.028, "largest_force_left_eV_per_angstrom": 0.101, "dopants": {"Mg": {"effective_coordination_number": 4.27, "oxygen_bond_angstrom": 1.988, "share_of_its_oxygens_on_Si": 0.12, "share_of_its_oxygens_on_Hf": 0.88}, "Zr": {"effective_coordination_number": 5.24, "oxygen_bond_angstrom": 2.075, "share_of_its_oxygens_on_Si": 0.26, "share_of_its_oxygens_on_Hf": 0.68}}, "Si_O_Si_bridges": 43, "oxygens_on_one_Si": 10, "O_O_bonds": 0}, "structure_from_the_learned_potentials": {"cell_angstrom": [10.5, 10.5, 28.0], "elements": "Si O O Si O O O O O O O O O O Si O O O O Si O Si O Si O O O Si O O Si O Si Si O O O O O Si O O Si Si Si Si Si O O O O O O Si Si O O O Si Si Si Si O O O O O O Si Si O O O O Hf O O Hf Hf O O Hf O O O O O Hf Hf O O Hf Hf O O Hf O O O O O Hf O O O Hf Hf Hf O O Hf O O O Hf O O O O O O O O Hf O Hf Hf Hf Hf O O O O O O O O Hf Hf Hf Hf O O O O O Mg Zr O O Mg Zr O O O Zr Mg O O Mg O O Zr O", "tags": "10011111001101001000000010101101100110010001010000011001001111001111100122122122222111111222112121112121222112121222112211221121211122121222111111111111111111111111", "positions_angstrom": [[5.607, 5.07, 9.652], [6.033, 1.217, 6.054], [3.886, 8.082, 8.37], [4.325, 2.413, 10.76], [0.844, 0.792, 12.211], [0.953, 6.225, 11.624], [10.079, 0.044, 9.866], [7.1, 4.51, 10.056], [4.447, 2.524, 7.781], [1.002, 2.716, 5.018], [5.534, 1.477, 10.13], [7.874, 2.058, 11.039], [8.086, 0.843, 7.74], [1.393, 7.785, 9.437], [3.244, 1.565, 8.311], [6.092, 9.52, 7.586], [10.458, 3.092, 15.436], [9.304, 9.105, 7.789], [6.905, 5.936, 5.783], [1.547, 9.244, 5.621], [5.449, 5.414, 8.033], [9.769, 4.477, 8.25], [0.288, 3.91, 7.15], [2.596, 6.413, 5.744], [4.21, 2.149, 12.344], [10.462, 9.365, 5.342], [7.574, 10.179, 9.924], [6.982, 0.121, 6.757], [2.954, 10.126, 13.517], [4.59, 3.974, 10.298], [2.14, 1.703, 5.632], [7.484, 5.167, 13.727], [8.483, 6.371, 13.338], [4.805, 9.402, 8.558], [7.857, 9.764, 5.688], [9.075, 3.23, 8.998], [3.15, 7.674, 11.34], [8.753, 5.523, 7.56], [1.642, 5.239, 5.146], [1.58, 0.531, 13.619], [5.622, 3.816, 5.882], [9.032, 7.354, 5.725], [8.516, 5.862, 5.996], [6.817, 0.796, 10.862], [4.952, 2.414, 6.23], [10.343, 10.228, 11.467], [9.152, 8.893, 6.154], [4.192, 6.049, 5.725], [2.104, 0.169, 5.08], [2.278, 7.878, 5.039], [9.487, 4.816, 5.135], [3.002, 1.954, 9.864], [0.665, 8.812, 11.663], [5.515, 5.344, 6.397], [2.284, 7.912, 8.122], [5.11, 9.152, 10.161], [2.138, 6.531, 7.299], [2.01, 1.713, 7.268], [8.802, 10.3, 8.84], [1.592, 7.672, 11.017], [9.998, 5.596, 11.034], [8.291, 3.457, 10.41], [3.814, 0.082, 8.148], [1.738, 9.137, 7.225], [10.333, 5.456, 9.461], [9.046, 10.233, 12.384], [5.353, 6.487, 10.395], [6.404, 0.352, 12.342], [4.766, 7.829, 11.081], [0.465, 4.179, 5.56], [3.65, 2.209, 5.283], [5.358, 7.974, 12.567], [7.347, 10.168, 22.916], [2.099, 3.157, 22.933], [7.45, 8.338, 18.835], [2.1, 10.161, 22.921], [4.543, 6.654, 22.982], [2.371, 8.465, 18.817], [5.972, 3.157, 21.442], [9.787, 3.161, 22.979], [7.347, 3.164, 22.91], [0.727, 10.162, 21.45], [9.788, 6.664, 22.973], [8.979, 1.297, 17.64], [8.919, 6.591, 11.752], [3.513, 6.628, 19.057], [3.754, 0.04, 15.901], [8.723, 3.999, 14.903], [7.556, 4.907, 18.775], [2.099, 6.664, 22.932], [4.543, 3.152, 22.977], [0.729, 3.163, 21.458], [2.277, 4.958, 18.759], [6.145, 3.204, 19.282], [10.112, 4.912, 21.164], [2.439, 9.056, 15.519], [2.135, 8.409, 20.97], [1.013, 10.122, 19.356], [6.556, 10.195, 19.3], [1.017, 4.564, 17.236], [7.384, 8.411, 20.965], [6.075, 8.196, 14.341], [10.11, 8.413, 21.158], [3.463, 8.133, 17.076], [2.138, 4.914, 20.977], [8.642, 8.412, 22.547], [3.391, 1.404, 22.555], [7.369, 1.556, 18.846], [1.014, 6.718, 19.206], [7.385, 4.919, 20.961], [2.208, 1.261, 18.905], [4.542, 10.154, 22.98], [6.19, 6.648, 19.309], [9.788, 10.162, 22.973], [8.638, 1.412, 22.544], [7.382, 1.412, 20.958], [8.622, 6.568, 18.595], [3.522, 5.064, 16.934], [10.111, 1.415, 21.16], [4.856, 1.405, 21.158], [3.519, 10.235, 18.743], [9.817, 5.784, 14.137], [4.861, 4.908, 21.167], [3.391, 8.404, 22.555], [1.019, 8.716, 17.068], [4.937, 6.712, 17.563], [8.639, 4.912, 22.547], [10.077, 10.329, 16.752], [5.973, 10.158, 21.447], [0.944, 3.146, 19.357], [9.1, 9.051, 17.996], [6.135, 8.413, 17.331], [2.135, 1.417, 20.97], [4.859, 8.406, 21.164], [8.701, 3.264, 19.182], [7.349, 6.663, 22.926], [1.068, 1.492, 17.232], [0.73, 6.662, 21.455], [5.978, 6.658, 21.452], [3.394, 4.905, 22.56], [10.117, 3.071, 17.706], [4.174, 2.729, 15.536], [5.15, 6.843, 15.409], [6.081, 4.965, 17.345], [8.553, 4.259, 16.87], [2.194, 1.896, 14.202], [3.493, 5.981, 15.087], [4.968, 3.26, 17.349], [0.822, 10.256, 14.868], [7.934, 7.768, 13.933], [5.047, 10.161, 17.393], [7.864, 0.441, 13.846], [2.242, 4.743, 14.317], [2.332, 7.424, 14.461], [8.723, 10.109, 15.417], [2.017, 3.384, 15.613], [10.202, 7.389, 17.94], [7.862, 2.332, 14.342], [5.98, 1.49, 17.363], [1.132, 6.156, 13.661], [9.411, 4.123, 11.442], [3.362, 3.012, 18.535], [4.336, 1.106, 14.171], [5.982, 10.179, 14.672]]}, "structure_after_r2SCAN": {"cell_angstrom": [10.5, 10.5, 28.0], "elements": "Si O O Si O O O O O O O O O O Si O O O O Si O Si O Si O O O Si O O Si O Si Si O O O O O Si O O Si Si Si Si Si O O O O O O Si Si O O O Si Si Si Si O O O O O O Si Si O O O O Hf O O Hf Hf O O Hf O O O O O Hf Hf O O Hf Hf O O Hf O O O O O Hf O O O Hf Hf Hf O O Hf O O O Hf O O O O O O O O Hf O Hf Hf Hf Hf O O O O O O O O Hf Hf Hf Hf O O O O O Mg Zr O O Mg Zr O O O Zr Mg O O Mg O O Zr O", "tags": "10011111001101001000000010101101100110010001010000011001001111001111100122122122222111111222112121112121222112121222112211221121211122121222111111111111111111111111", "positions_angstrom": [[5.67, 5.173, 9.646], [6.033, 1.217, 6.054], [3.886, 8.082, 8.37], [4.396, 2.538, 10.627], [1.005, 0.822, 11.954], [1.103, 6.223, 11.533], [10.138, 0.034, 9.768], [7.144, 4.591, 10.086], [4.447, 2.524, 7.781], [1.002, 2.716, 5.018], [5.618, 1.6, 10.016], [7.912, 2.145, 11.081], [8.086, 0.843, 7.74], [1.413, 7.82, 9.442], [3.244, 1.565, 8.311], [6.092, 9.52, 7.586], [10.704, 3.145, 15.027], [9.304, 9.105, 7.789], [6.905, 5.936, 5.783], [1.547, 9.244, 5.621], [5.449, 5.414, 8.033], [9.769, 4.477, 8.25], [0.288, 3.91, 7.15], [2.596, 6.413, 5.744], [4.352, 2.334, 12.198], [10.462, 9.365, 5.342], [7.609, 10.256, 9.942], [6.982, 0.121, 6.757], [3.218, 10.126, 13.119], [4.6, 4.1, 10.209], [2.14, 1.703, 5.632], [7.696, 5.313, 13.491], [8.704, 6.515, 13.151], [4.805, 9.402, 8.558], [7.857, 9.764, 5.688], [9.07, 3.253, 9.018], [3.259, 7.718, 11.306], [8.753, 5.523, 7.56], [1.642, 5.239, 5.146], [1.841, 0.511, 13.29], [5.622, 3.816, 5.882], [9.032, 7.354, 5.725], [8.516, 5.862, 5.996], [6.843, 0.91, 10.82], [4.952, 2.414, 6.23], [10.44, 10.243, 11.354], [9.152, 8.893, 6.154], [4.192, 6.049, 5.725], [2.104, 0.169, 5.08], [2.278, 7.878, 5.039], [9.487, 4.816, 5.135], [3.037, 2.005, 9.847], [0.743, 8.826, 11.654], [5.515, 5.344, 6.397], [2.284, 7.912, 8.122], [5.148, 9.229, 10.152], [2.138, 6.531, 7.299], [2.01, 1.713, 7.268], [8.814, 10.31, 8.824], [1.698, 7.707, 11.005], [10.138, 5.639, 10.948], [8.328, 3.54, 10.439], [3.814, 0.082, 8.148], [1.738, 9.137, 7.225], [10.441, 5.443, 9.389], [9.135, 10.334, 12.245], [5.473, 6.59, 10.402], [6.376, 0.516, 12.316], [4.88, 7.923, 11.118], [0.465, 4.179, 5.56], [3.65, 2.209, 5.283], [5.528, 8.129, 12.572], [7.712, 10.255, 22.446], [2.464, 3.244, 22.463], [7.806, 8.405, 18.337], [2.465, 10.249, 22.451], [4.908, 6.741, 22.512], [2.762, 8.547, 18.371], [6.337, 3.244, 20.972], [10.152, 3.248, 22.509], [7.712, 3.252, 22.439], [1.092, 10.25, 20.979], [10.154, 6.751, 22.503], [9.415, 1.353, 17.344], [9.082, 6.716, 11.552], [3.849, 6.709, 18.624], [3.972, 0.118, 15.519], [8.978, 4.082, 14.563], [7.904, 4.982, 18.334], [2.464, 6.751, 22.462], [4.908, 3.239, 22.507], [1.094, 3.251, 20.988], [2.61, 5.036, 18.306], [6.492, 3.275, 18.834], [10.477, 4.999, 20.694], [2.782, 9.031, 15.104], [2.501, 8.497, 20.499], [1.361, 10.228, 18.853], [6.898, 10.246, 18.79], [1.348, 4.65, 16.783], [7.749, 8.499, 20.494], [6.412, 8.261, 14.344], [10.475, 8.5, 20.688], [3.926, 8.272, 16.663], [2.504, 5.002, 20.506], [9.007, 8.5, 22.076], [3.756, 1.492, 22.084], [7.722, 1.63, 18.397], [1.364, 6.78, 18.769], [7.75, 5.007, 20.49], [2.614, 1.338, 18.451], [4.907, 10.242, 22.51], [6.53, 6.758, 18.835], [10.154, 10.25, 22.502], [9.004, 1.499, 22.073], [7.747, 1.5, 20.488], [8.964, 6.638, 18.148], [3.874, 5.126, 16.542], [10.476, 1.502, 20.689], [5.221, 1.492, 20.688], [3.906, 10.323, 18.316], [10.037, 5.915, 13.929], [5.226, 4.996, 20.697], [3.756, 8.491, 22.085], [1.423, 8.712, 16.675], [5.26, 6.725, 17.127], [9.004, 4.999, 22.076], [10.524, 10.402, 16.452], [6.338, 10.245, 20.977], [1.305, 3.242, 18.903], [9.501, 9.088, 17.604], [6.597, 8.398, 16.693], [2.5, 1.504, 20.5], [5.224, 8.493, 20.694], [9.046, 3.353, 18.776], [7.714, 6.75, 22.455], [1.464, 1.614, 16.776], [1.095, 6.75, 20.985], [6.343, 6.746, 20.982], [3.759, 4.992, 22.09], [10.453, 3.162, 17.307], [4.473, 2.774, 15.145], [5.47, 6.724, 15.048], [6.438, 5.007, 16.906], [8.892, 4.361, 16.505], [2.437, 1.862, 13.882], [3.896, 5.849, 14.564], [5.32, 3.325, 16.909], [1.126, 10.204, 14.537], [8.233, 7.919, 13.777], [5.434, 10.241, 16.858], [8.04, 0.573, 13.742], [2.56, 4.656, 13.895], [2.667, 7.332, 14.171], [9.079, 10.315, 15.192], [2.309, 3.334, 15.233], [10.565, 7.41, 17.495], [7.95, 2.472, 14.155], [6.365, 1.579, 16.904], [1.377, 6.09, 13.524], [9.498, 4.199, 11.43], [3.724, 3.08, 18.107], [4.647, 1.108, 13.805], [6.282, 10.266, 14.625]]}, "run_times": ["melt and quench of 2 cells with the learned potential PET-MAD, 64 runs (164 atoms): 2,145 to 4,724 s each on 4 vCPUs (AMD EPYC, Intel Xeon).", "r²SCAN relaxation, 127 runs (164 atoms): 98 to 1,416 s each on 16 vCPUs (AMD EPYC, Intel Xeon).", "HSE06 single point, 4 runs (164 atoms): 370 to 740 s each on 16 vCPUs (AMD EPYC, Intel Xeon)."]}